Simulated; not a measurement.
{"material": "amorphous In₅₈Ga₂₆Zn₁₁Zr₅ oxide", "family": "amorphous oxide semiconductors", "design": {"base": "In", "second": "Ga", "second_percent": 26, "third": "Zn", "third_percent": 11, "fourth": "Zr", "fourth_percent": 5}, "nominal_atomic_percent": {"Ga": 10.53, "In": 23.48, "O": 59.51, "Zn": 4.45, "Zr": 2.02}, "method": "One cell of this glass, which learned potentials quenched from the melt and DFT then relaxed. One cell's values scatter about the glass's. Springs kept the hot anions from pairing. So fast a quench leaves more disorder than a real glass has, and the composition may really crystallise or unmix. VASP then calculated the cells in r²SCAN+rVV10 at one k-point, without spin. A cell counts as relaxed if no force is over 0.15 eV/Å. A learned potential proposes how the ions follow a strain or a field, and directions in which it slides are pinned. That can leave one cell's modulus a fifth too high. The moduli are Voigt's averages, an upper bound. Neighbours are counted within 1.32 times the cation's usual distance to its three nearest anions, and their means are over the cations. The mean bond length averages each kind of bond's median. The formation energy is from the elements' crystals and molecules, whose runs had their own cutoff and k-meshes, with no correction. The electrons' responses are plain r²SCAN's. ε∞ is from our DFT code, by perturbation theory on a 3×3×3 mesh, with the cells as VASP had relaxed them. The ions' part of κ is VASP's, with Born charges from a finite field at one k-point. The spectrum is VASP's, of independent electrons on a 3×3×3 mesh, with the empty bands raised by HSE06's shift. Tauc's line is fitted where α is 30,000 to 200,000 per cm, and no gap is given where it ends well below the cells' lowest transitions. The index is at 633 nm, from our DFT code's ε∞, with that spectrum's dispersion.", "check_against_measurements": {"summary": "Against measurements on dense films and bulk glasses of oxides and oxynitrides, this method's mean error, and its root-mean-square error in a change, were: density 1% low and 5% (45 cases); Young's modulus 18% low and 21% (29 cases); index 1% high and 3% (34 cases); dielectric constant κ 3% low and 37% (76 cases); Tauc gap 13% low and 23% (31 cases, and 1 with no value). Over amorphous materials of all sorts, they were 1% high and 2% for 50 bond lengths, and 1% high and 13% for 53 coordination numbers. No formation energy or thermal conductivity was compared. Those cases had ε∞ from VASP's finite field at one k-point, so the index and κ with our DFT code's ε∞ haven't been compared with measurements.", "properties": {"density": {"bar": "met", "least_change_taken_as_resolved": "12%"}, "Young's modulus": {"bar": "missed, with an error in a change of 21% (23% among films), against a bar of 11% and 64% for predicting no change", "least_change_taken_as_resolved": "26%"}, "refractive index": {"bar": "missed, with an error in a change of 4.1% among films, against a bar of 3.5% and 19% for predicting no change", "least_change_taken_as_resolved": "7%"}, "dielectric constant κ": {"bar": "missed, with an error in a change of 37% (45% among films), against a bar of 15% and 90% for predicting no change", "least_change_taken_as_resolved": "57%"}, "mean bond length": {"bar": "missed, with an error in a change of 2.7% among films, against a bar of 2% and 22% for predicting no change", "least_change_taken_as_resolved": "4%"}, "mean coordination number": {"bar": "missed, with an error in a change of 13% (15% among films), against a bar of 10% and 69% for predicting no change", "least_change_taken_as_resolved": "17%"}}}, "atoms_in_the_cell": {"Ga": 11, "In": 23, "O": 59, "Zn": 4, "Zr": 2}, "density_g_per_cm3": 6.21, "youngs_modulus_gpa": 100.613, "mean_coordination": 5.075, "mean_bond_length_angstrom": 2.072, "formation_energy_ev_per_atom": -1.927, "static_dielectric_constant": 15.819, "refractive_index": 2.104, "bulk_modulus_gpa": 107.376, "shear_modulus_gpa": 37.435, "electronic_dielectric_constant": 4.207, "hse06_gap_between_levels_at_gamma_ev": 2.629, "failures": [], "structure_from_the_learned_potential": {"cubic_cell_side_angstrom": 10.892, "positions_angstrom": {"Ga": [[5.918, 3.881, 4.936], [0.177, 9.41, 9.222], [1.009, 9.199, 2.715], [10.386, 6.363, 9.858], [10.816, 9.28, 6.426], [9.056, 2.889, 10.64], [0.391, 1.484, 6.156], [1.334, 2.856, 3.805], [6.069, 0.692, 5.142], [2.651, 4.305, 6.262], [9.31, 3.803, 4.903]], "In": [[9.315, 0.347, 3.891], [2.243, 1.362, 8.679], [4.694, 9.915, 7.712], [3.78, 8.507, 2.857], [4.145, 1.421, 2.323], [9.949, 5.008, 2.036], [6.61, 6.43, 3.285], [7.101, 5.728, 0.19], [7.384, 4.039, 8.178], [2.055, 6.614, 0.575], [2.891, 10.336, 0.165], [9.757, 0.259, 0.693], [3.961, 4.839, 2.606], [5.995, 6.75, 6.428], [1.289, 6.26, 4.307], [8.401, 0.548, 7.602], [9.159, 6.501, 6.733], [7.015, 2.599, 2.279], [2.005, 7.121, 7.993], [9.223, 7.709, 3.738], [1.518, 3.14, 0.46], [10.766, 3.772, 8.021], [6.605, 9.951, 2.168]], "O": [[3.724, 3.922, 7.69], [8.31, 1.298, 10.089], [2.199, 6.123, 6.191], [10.122, 1.729, 7.574], [5.783, 1.833, 0.711], [2.055, 0.831, 6.691], [5.673, 5.617, 1.662], [2.497, 4.28, 4.338], [7.715, 6.87, 5.075], [2.837, 1.501, 0.656], [9.568, 9.483, 10.416], [1.311, 9.014, 7.586], [6.781, 10.157, 8.406], [9.619, 9.6, 7.86], [10.885, 10.629, 2.388], [1.059, 3.356, 6.336], [4.361, 10.246, 1.737], [10.446, 2.307, 4.525], [5.135, 5.569, 4.521], [10.853, 5.972, 8.084], [0.278, 5.412, 0.342], [8.724, 6.85, 10.254], [10.765, 10.718, 5.338], [4.547, 7.776, 7.448], [8.276, 3.946, 1.079], [0.246, 7.511, 2.913], [8.376, 9.475, 3.22], [5.302, 2.298, 5.636], [7.597, 7.296, 7.825], [6.816, 2.02, 8.168], [5.106, 3.199, 3.094], [1.508, 3.195, 9.241], [4.358, 1.021, 8.743], [3.096, 4.585, 0.621], [4.709, 10.458, 5.734], [1.201, 10.822, 9.84], [6.297, 7.595, 10.422], [3.16, 6.407, 9.594], [6.949, 10.09, 0.131], [7.644, 3.633, 4.094], [2.286, 9.278, 4.09], [8.482, 1.139, 2.149], [6.025, 4.604, 9.665], [0.761, 3.748, 2.33], [9.137, 4.159, 9.335], [9.091, 4.362, 6.643], [5.755, 8.322, 3.205], [2.802, 6.575, 2.703], [2.162, 8.694, 1.275], [10.587, 2.133, 0.299], [8.419, 6.46, 2.203], [10.422, 7.702, 5.564], [6.307, 4.711, 6.609], [7.862, 0.545, 5.564], [3.917, 9.382, 9.558], [10.225, 5.251, 4.159], [0.798, 7.727, 9.878], [6.024, 0.733, 3.312], [2.501, 1.442, 3.736]], "Zn": [[4.055, 4.622, 9.621], [4.685, 7.6, 9.508], [2.847, 0.021, 5.082], [4.947, 2.446, 7.496]], "Zr": [[7.793, 8.637, 9.581], [6.296, 0.853, 9.997]]}}, "structure_relaxed_by_dft": {"cubic_cell_side_angstrom": 10.864, "positions_angstrom": {"Ga": [[5.877, 3.864, 4.916], [0.18, 9.366, 9.207], [0.999, 9.168, 2.703], [10.365, 6.318, 9.805], [10.792, 9.247, 6.412], [9.032, 2.884, 10.603], [0.405, 1.462, 6.135], [1.333, 2.866, 3.833], [6.052, 0.681, 5.131], [2.672, 4.309, 6.242], [9.275, 3.796, 4.882]], "In": [[9.295, 0.366, 3.871], [2.23, 1.366, 8.678], [4.655, 9.882, 7.698], [3.781, 8.492, 2.855], [4.13, 1.422, 2.313], [9.93, 5.006, 2.03], [6.589, 6.416, 3.281], [7.094, 5.716, 0.208], [7.371, 4.044, 8.155], [2.044, 6.607, 0.574], [2.88, 10.314, 0.161], [9.766, 0.258, 0.671], [3.937, 4.832, 2.601], [5.956, 6.727, 6.401], [1.293, 6.272, 4.304], [8.384, 0.554, 7.594], [9.136, 6.488, 6.716], [6.997, 2.597, 2.265], [2.087, 7.146, 7.968], [9.201, 7.687, 3.73], [1.504, 3.156, 0.466], [10.746, 3.766, 7.973], [6.609, 9.938, 2.153]], "O": [[3.709, 3.912, 7.698], [8.315, 1.276, 10.031], [2.202, 6.122, 6.178], [10.121, 1.714, 7.567], [5.758, 1.848, 0.699], [2.065, 0.803, 6.697], [5.639, 5.619, 1.659], [2.523, 4.287, 4.321], [7.702, 6.851, 5.065], [2.825, 1.51, 0.643], [9.544, 9.428, 10.41], [1.319, 9.011, 7.576], [6.745, 10.127, 8.369], [9.578, 9.549, 7.844], [0.002, 10.616, 2.383], [1.075, 3.332, 6.271], [4.351, 10.223, 1.725], [10.394, 2.29, 4.505], [5.102, 5.58, 4.524], [10.842, 5.956, 8.027], [0.285, 5.374, 0.333], [8.704, 6.825, 10.205], [10.744, 10.68, 5.314], [4.493, 7.74, 7.432], [8.252, 3.939, 1.078], [0.234, 7.471, 2.87], [8.359, 9.456, 3.234], [5.255, 2.278, 5.624], [7.549, 7.264, 7.799], [6.8, 2.025, 8.147], [5.091, 3.2, 3.094], [1.491, 3.202, 9.217], [4.348, 1.003, 8.749], [3.093, 4.568, 0.629], [4.701, 10.399, 5.713], [1.16, 10.809, 9.841], [6.288, 7.581, 10.418], [3.162, 6.375, 9.59], [6.919, 10.067, 0.109], [7.611, 3.642, 4.07], [2.269, 9.221, 4.099], [8.442, 1.11, 2.113], [6.021, 4.589, 9.655], [0.761, 3.749, 2.346], [9.129, 4.168, 9.31], [9.059, 4.339, 6.629], [5.756, 8.313, 3.202], [2.793, 6.575, 2.691], [2.157, 8.679, 1.266], [10.563, 2.146, 0.325], [8.39, 6.45, 2.179], [10.42, 7.67, 5.537], [6.273, 4.688, 6.594], [7.852, 0.57, 5.554], [3.82, 9.311, 9.506], [10.2, 5.249, 4.155], [0.809, 7.688, 9.852], [6.009, 0.74, 3.297], [2.497, 1.434, 3.738]], "Zn": [[4.056, 4.594, 9.635], [4.684, 7.566, 9.511], [2.839, 0.004, 5.077], [4.93, 2.443, 7.489]], "Zr": [[7.779, 8.617, 9.554], [6.28, 0.866, 9.958]]}}, "run_times": ["r²SCAN response to a field in our DFT code, 4 runs (99 to 101 atoms): 27 to 36 s each on one H100."]}